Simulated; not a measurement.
{"formula": "KTb2CuS4", "space_group": "Cmcm", "property": "surface energy and band edges", "of": {"face": "(0 0 1)", "terminations": ["S, with Tb at 0.68 Å beneath it as cut", "KCuS, with S at 1.89 Å beneath it as cut"]}, "method": {"name": "r²SCAN on a slab, with HSE06 for the band edges that are marked so", "program": "our DFT code", "known_error": "In our tests on ten faces, ionisation energies were on average 0.4 eV off in HSE06 and 0.8 in r²SCAN, and up to 1.1 and 1.7 too low (MgO), and seven faces' affinities 0.3 and 0.4 eV off on average, and up to 0.9 and 1.2; the surface energy is untested."}, "notes": ["The band edges are the crystal's own, and leave out the face's states in the gap, which either side may hold.", "The cut breaks 11.2 K–S (3.24 to 3.73 Å), 3.7 Cu–S (2.32 Å) and 3.7 Tb–S (2.71 Å) bonds per nm², besides 7.5 Tb–Cu (3.26 Å) contacts, for the two new faces together.", "The slab's two sides differ, so its energy and stress are their means, and any pair of numbers is in the order of the terminations.", "The band edges leave out the 4f levels of Tb, which may really lie in the gap and set the ionisation energy or the affinity.", "The slab is bare and stoichiometric. A learned potential (PET-OMat) chose its cut and starting positions, from which r²SCAN relaxed it, with its middle held. A reconstruction may have been missed.", "The remaining notes are on the crystal's structure and ground state.", "Tb is calculated as trivalent, with its 4f electrons held in the core, so their moment and levels are left out. Its PAW file is pslibrary's, regenerated with an added f projector that was set by agreement with VASP.", "r²SCAN puts Cu's and Ag's filled d levels too high, so such a compound's gap is typically 0.6 to 1.1 eV too narrow, and can close."], "values": {"mean_surface_energy_J_per_m2": 0.55, "ionisation_energy_eV": [5.15, 4.39], "electron_affinity_eV": [4.0, 3.24], "ionisation_energy_hse06_eV": [5.7, 5.03], "electron_affinity_hse06_eV": [3.82, 3.14], "filled_surface_states_above_valence_top_eV": 0.16, "mean_tensile_surface_stress_averaged_over_directions_N_per_m": 0.0, "outer_atoms_move_out_from_slab_middle_A": [{"S": -0.03}, {"K": -0.2, "Cu": -0.28, "S": 0.07}]}, "structure": {"cell": {"a": 3.96, "b": 13.501, "c": 13.713}, "sites": [["K", "4c", 0, 0.1085, 0.25], ["Tb", "8f", 0, 0.3655, 0.0628], ["Cu", "4c", 0, 0.8369, 0.25], ["S", "4a", 0, 0, 0], ["S", "4c", 0, 0.4303, 0.25], ["S", "8f", 0, 0.2632, 0.6121]], "relaxed_in": "r²SCAN", "starting_structure": "a measured one from the Crystallography Open Database", "slab": {"atoms": 32, "thickness_A": 27.4, "surface_cell": {"a": 3.96, "b": 7.03, "gamma": 73.7}}}, "ground_state": {"method": "r²SCAN", "program": "our DFT code", "energy_above_hull_meV_per_atom": 0, "magnetic_order_without_4f_moments": "none"}, "notes_on_the_results": {"notes": ["Another cut of this face gives 0.57 J/m²."]}, "run_times": {"this_property": ["The learned potential PET-OMat, first guess at the structure, which DFT may not use (16 atoms): 8 s on 4 vCPUs (AMD EPYC).", "The learned potential PET-OMat, screening and relaxations of candidate slabs, 4 runs (at most 128 atoms): from 42 s (1 face) to 6.6 min (14 faces) on 16 vCPUs, summing to 9.7 min.", "Our DFT code, r²SCAN single point, 14 runs: from 24 s (96 atoms, 1 k-point, cell with vacuum) to 6.2 min (80 atoms, 42 k-points, cell with vacuum) on 16 vCPUs, summing to 24 min.", "Our DFT code, r²SCAN single point, 7 runs: from 28 s (16 atoms, 8 k-points, cell with vacuum) to 1.9 min (32 atoms, 10 k-points, cell with vacuum) on 4 vCPUs (Intel Xeon), summing to 7.4 min.", "Our DFT code, r²SCAN relaxation in a fixed cell, 8 runs (cell with vacuum): from 23 s (16 atoms, 15 k-points, 5 steps) to 5.6 min (80 atoms, 12 k-points, 7 steps) on 16 vCPUs (Intel Xeon), summing to 17 min.", "Our DFT code, r²SCAN single point with band energies, 4 runs (cell with vacuum): from 83 s (32 atoms, 18 k-points, bands at 32 k-points) to 5.0 min (80 atoms, 16 k-points, bands at 15 k-points) on 16 vCPUs (Intel Xeon), summing to 15 min.", "Our DFT code, r²SCAN single point with band energies, 2 runs (16 atoms, bands at 1 k-point): 27 s (24 k-points) and 37 s (40 k-points) on 4 vCPUs (Intel Xeon).", "Our DFT code, HSE06 single point, 5 runs: from 2.1 min (16 atoms, 40 k-points) to 41 min (48 atoms, 5 k-points, cell with vacuum) on 16 vCPUs (Intel Xeon), summing to 99 min.", "Together these used 44 vCPU-hours.", "These runs were for 4 cuts of its faces together."]}}